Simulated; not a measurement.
{"formula": "Li6CuCl8", "space_group": "I4/mmm", "property": "Bader charges", "method": {"name": "r²SCAN+U (U = 3 eV on Cu), with Bader's analysis of the density", "program": "our DFT code", "known_error": "In our tests on over 100 crystals, our DFT code's and VASP's mean charges of an element differed by 0.01 e in the median, and by about 0.3 e at most, in perchlorates, where our DFT code's match a calculation with all the electrons."}, "notes": ["Sites are numbered by element in the order of the structure's list, and are given only where an element's atoms differ by 0.05 e or more.", "A Bader charge is not an oxidation state: in a salt it's usually smaller, and in an alloy it also counts how the atoms share the space.", "Our own script averages the atoms' charges, and gives any maximum of the density on a bond between two like atoms of a non-metal or metalloid to those atoms.", "The remaining notes are on the crystal's structure and ground state.", "In our tests on five chlorides and bromides, the gap in r²SCAN with a U was up to 1.5 eV too narrow.", "r²SCAN+U can choose the wrong magnetic order, or give one to a crystal that really has none.", "With a U, an order of the d orbitals can distort a crystal far more than it really does."], "structure": {"cell": {"a": 7.135, "c": 10.483}, "sites": [["Li", "4c", 0, 0.5, 0], ["Li", "8f", 0.25, 0.25, 0.25], ["Cu", "2a", 0, 0, 0], ["Cl", "4d", 0, 0.5, 0.25], ["Cl", "4e", 0, 0, 0.2574], ["Cl", "8h", 0.2315, 0.2315, 0]], "relaxed_in": "r²SCAN+U (U = 3 eV on Cu)", "starting_structure": "a calculated one from the Alexandria database"}, "values": {"mean_charges_e": {"Li": 0.91, "Cu": 1.03, "Cl": -0.81}, "charges_of_unlike_sites_e": {"Cl1": -0.91, "Cl2": -0.86, "Cl3": -0.75}, "mean_basin_volumes_Å3": {"Li": 3.6, "Cu": 10.5, "Cl": 29.3}}, "ground_state": {"method": "r²SCAN+U", "program": "our DFT code", "energy_above_hull_meV_per_atom": 10, "magnetic_order": "antiferromagnetic"}, "notes_on_the_results": {"notes": ["The remaining notes are on the crystal's structure and ground state.", "The crystal's relaxation began in space group Fm-3m with 15 atoms in the primitive cell, and didn't keep that symmetry."]}, "run_times": {"this_property": ["Our DFT code, r²SCAN+U single point with Bader charges (30 atoms, 72 k-points, spin-polarised): 29 s on 16 vCPUs (AMD EPYC)."]}}